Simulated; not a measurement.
{"formula": "NbPtAu", "space_group": "Cmcm", "property": "relaxed structure and formation energy", "method": {"name": "r²SCAN", "program": "dft", "known_error": "On alloys and other crystals with few anions or none in our tests, it missed measured formation enthalpies by 0.05 eV per atom and volumes by 1.5% on average. Its competing phases and elements may have used any of our builds. Put on one zero, their energies agreed within 0.13 meV per atom in nine of ten, but about one magnetic run in fifty ended in another state."}, "notes": ["A learned potential took the relaxation's first steps, and DFT finished it. No distortion of lower symmetry was looked for, except any that an order of spins or orbitals brings, so the crystal may be unstable against one.", "The values with spin–orbit coupling rest on a further run, with no atom moved. All the others leave it out.", "The hull is built from a list of measured and predicted phases of these elements, in the same method. Most of those were relaxed by a learned potential and then loosely by DFT, which in a few left the potential's cell as it was.", "In our tests the cohesive energies of 22 transition metals missed by 0.4 eV per atom on average, and a compound carries its elements' errors in proportion.", "The states at the Fermi level are averaged over about 0.1 eV.", "The formation energy is relative to bcc Nb, fcc Pt and fcc Au."], "caution": "Some of these results are doubtful; see the notes after them.", "structure": {"cell": {"a": 2.833, "b": 15.415, "c": 4.593}, "sites": [["Nb", "4c", 0, 0.0548, 0.25], ["Pt", "4c", 0, 0.3953, 0.25], ["Au", "4c", 0, 0.7184, 0.25]], "relaxed_in": "r²SCAN", "before_relaxation": {"source": "a calculated one from the Alexandria database", "space_group": "Cmcm", "cell": {"a": 2.874, "b": 15.469, "c": 4.623}, "sites": [["Nb", "4c", 0, 0.0551, 0.25], ["Pt", "4c", 0, 0.3964, 0.25], ["Au", "4c", 0, 0.7189, 0.25]]}}, "values": {"formation_energy_eV_per_atom": -0.39, "energy_above_hull_meV_per_atom": 96, "cohesive_energy_eV_per_atom": 5.57, "band_gap_eV": 0.0, "states_at_fermi_level_per_eV_per_atom": 0.6, "unenhanced_sommerfeld_coefficient_mJ_per_K2_per_mol_of_atoms": 1.41, "density_g_per_cm3": 16.06, "volume_Å3_per_atom": 16.71, "magnetic_order": "none", "formation_energy_with_spin_orbit_eV_per_atom": -0.388, "band_gap_with_spin_orbit_eV": 0.0, "states_at_fermi_level_with_spin_orbit_per_eV_per_atom": 0.62, "dimensions_of_bonding": 3, "is_polar": false, "nearest_neighbours_Å": {"Nb–Pt": 2.81, "Au–Au": 2.83}, "neighbours": {"Nb": "6 Pt (4 at 2.81 and 2 at 2.84 Å), 4 Nb (2 at 2.83 and 2 at 2.85 Å) and 2 Au at 2.89 Å [anticuboctahedron]", "Pt": "6 Nb (4 at 2.81 and 2 at 2.84 Å), 2 Pt at 2.83 Å and 4 Au (2 at 2.89 and 2 at 3.07 Å) [anticuboctahedron]", "Au": "6 Au (2 at 2.83 and 4 at 2.87 Å), 4 Pt (2 at 2.89 and 2 at 3.07 Å) and 2 Nb at 2.89 Å [anticuboctahedron]"}, "lowest_mixture_of_other_formulas": [{"formula": "Nb8Pt9Au7", "space_group": "Pm", "share_of_atoms": 0.889, "formation_energy_eV_per_atom": -0.523, "structure_is_from": "our own calculations"}, {"formula": "NbAu2", "space_group": "P6/mmm", "share_of_atoms": 0.111, "formation_energy_eV_per_atom": -0.168, "structure_is_from": "the Materials Project"}], "energy_above_that_mixture_meV_per_atom": 94}, "notes_on_the_results": {"notes": ["The crystal lies 96 meV per atom above another structure of this formula, one from our own calculations in space group C2/m. That structure has a formation energy of −0.485 eV per atom and 16.5 Å³ per atom, and is listed with 6 atoms in its primitive cell. On its own mesh of k-points, that structure's gap is zero in r²SCAN.", "No lower state came from starting with parallel or opposed spins."]}, "run_times": {"relaxation_and_ground_state": ["The learned potential PET-MAD, first guess at the structure, which DFT may not use (6 atoms): 13 s on 4 vCPUs (Intel Xeon).", "r²SCAN single point, 9 runs: from 11 s (6 atoms, 360 k-points, light settings) to 53 s (12 atoms, 200 k-points, spin-polarised, light settings) on 4 vCPUs (Intel Xeon), summing to 3.9 min.", "r²SCAN single point, 3 runs (12 atoms, spin-polarised, light settings): from 18 s (180 k-points) to 24 s (200 k-points) on 16 vCPUs (Intel Xeon), summing to 64 s.", "r²SCAN relaxation (6 atoms, 360 k-points, 6 steps): 26 s on 4 vCPUs (Intel Xeon).", "r²SCAN relaxation (6 atoms, 972 k-points, 5 steps): 13 s on 16 vCPUs (Intel Xeon).", "r²SCAN single point with band energies (6 atoms, 450 k-points, bands at 375 k-points): 4 s on 16 vCPUs (AMD EPYC).", "r²SCAN single point with density of states (6 atoms, 200 k-points, 1,600-point k-mesh for the density of states): 20 s on 4 vCPUs (Intel Xeon).", "r²SCAN+SOC single point with density of states (6 atoms, 200 k-points, 1,600-point k-mesh for the density of states): 31 s on 16 vCPUs (Intel Xeon).", "Together these used 49 vCPU-minutes."]}}